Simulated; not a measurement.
{"material": "amorphous Si₄₂Al₃₄Sr₂₄ oxide", "nominal_atomic_percent": {"Al": 13.13, "O": 61.39, "Si": 16.22, "Sr": 9.27}, "how_its_cells_were_made": "The learned potential PET-MAD-S 1.6 cooled 6 melts of about 99 atoms (starting temperature 3900 to 4400 K) at 86 to 96 K/ps, with its pressure corrected to DFT's, to 45% of their starting temperature, and then to 300 K in a few ps. VASP, in r²SCAN+rVV10 without spin, then relaxed each glass's atoms and volume at 0 K. Springs kept the hot anions from pairing. So fast a quench leaves more disorder than a real glass has, and the composition may really crystallise or unmix.", "cell": "Number 1 of 6. One cell's values scatter about the glass's.", "atoms_in_the_cell": {"Al": 14, "O": 62, "Si": 16, "Sr": 9}, "structure": {"method": "A learned potential's quench, last relaxed in r²SCAN+rVV10 by our DFT code.", "cubic_cell_side_angstrom": 11.238, "positions_angstrom": {"Al": [[10.11, 6.91, 3.27], [9.71, 4.44, 10.53], [5.61, 0.43, 4.42], [2.86, 6.2, 10.52], [2.4, 6.84, 7.62], [0.8, 4.19, 6.26], [4.52, 7.86, 1.11], [2.28, 10.97, 3.83], [2.69, 5.43, 2.31], [5.66, 6.02, 2.7], [4.72, 10.28, 2.42], [8.42, 9.11, 9.94], [9.83, 3.46, 2.38], [6.65, 0.13, 9.2]], "O": [[9.58, 7.05, 4.95], [4.01, 10.94, 3.93], [0.85, 3.25, 4.81], [6.72, 4.69, 2.41], [6.01, 10.71, 5.91], [7.8, 5.09, 5.42], [3.48, 8.39, 5.36], [10.91, 3.7, 9.53], [8.04, 8.76, 0.4], [6.33, 10.82, 2.97], [9.62, 4.56, 3.71], [5.71, 0.47, 10.67], [3.48, 7.73, 10.98], [10.87, 1.16, 8.71], [1.89, 8.55, 7.37], [5.02, 9.56, 0.73], [7.49, 5.98, 0.21], [2.66, 3.8, 2.92], [3.19, 10.81, 10.22], [1.75, 9.73, 2.76], [1.9, 2.27, 9.86], [11.21, 5.89, 2.36], [10.32, 4.66, 6.35], [0.23, 10.25, 0.75], [8.82, 7.5, 9.47], [8.32, 6.7, 7.28], [7.08, 7.79, 5.24], [0.26, 3.03, 2.16], [5.49, 0.88, 8.13], [4.24, 5.99, 1.65], [1.68, 10.51, 5.47], [8.92, 3.95, 0.87], [4.16, 8.5, 2.81], [6.31, 6.42, 8.9], [4.14, 6.67, 7.66], [6.21, 7.47, 1.79], [1.56, 5.65, 6.71], [5.26, 4.18, 7.76], [6.47, 3.36, 0.08], [9.78, 10.2, 9.66], [0.99, 2.86, 7.39], [7.02, 9.69, 9.01], [9.99, 1.29, 11.21], [8.86, 2.06, 2.85], [4.88, 6.34, 4.24], [8.61, 4.93, 9.24], [1.87, 5.51, 0.66], [0.83, 7.86, 0.88], [1.73, 6.67, 9.25], [9.04, 0.2, 4.74], [10.6, 5.89, 10.98], [8.6, 7.04, 2.38], [4.08, 5.15, 9.85], [8.99, 2.65, 5.44], [3.91, 0.38, 1.39], [4.51, 1.49, 5.73], [3.76, 10.38, 7.1], [6.76, 1.81, 4.39], [8.15, 0.99, 9.44], [2.38, 6.65, 3.54], [10.6, 8.62, 2.93], [1.64, 1.28, 3.38]], "Si": [[8.37, 1.59, 4.33], [4.89, 0.32, 6.76], [1.39, 2.89, 3.34], [4.38, 10.9, 0.0], [7.92, 6.32, 8.84], [0.62, 2.53, 8.95], [0.41, 6.29, 0.88], [8.17, 6.71, 5.66], [0.5, 9.18, 1.89], [4.95, 5.54, 8.53], [7.7, 7.36, 1.1], [9.23, 4.25, 5.23], [9.71, 0.59, 9.8], [2.64, 9.49, 6.29], [3.67, 7.48, 4.02], [7.25, 4.48, 0.88]], "Sr": [[1.5, 9.19, 10.03], [8.21, 9.39, 3.73], [5.82, 8.52, 7.14], [11.07, 1.01, 6.04], [10.77, 6.15, 8.29], [5.5, 3.76, 5.44], [4.44, 2.64, 9.73], [1.26, 1.1, 0.72], [7.6, 1.26, 0.87]]}}, "density": {"method": "The volume that VASP's r²SCAN+rVV10 gave after the learned potential's quench.", "known_error": "It was 4% from the measured density (root mean square) in 45 oxide glasses and dense films.", "g_per_cm3": 3.05}, "thermal_conductivity": {"method": "Calculated by the harmonic theory of Allen and Feldman, in r²SCAN+rVV10 without spin, by our plane-wave PAW DFT code. That relaxed the cell's atoms again at its volume, to 0.003 eV/Å, and found its force constants by perturbation theory, at 500 eV and Γ. They were interpolated to 4×4×4 wavevectors, with the long-ranged forces of the Born charges. A mode's diffusivity sums its couplings to the others by the heat flux, and we gave that sum's delta function a Gaussian's standard deviation of 1.4 meV, which is four spacings of the lower half of the modes. The modes have Bose–Einstein statistics, and the structure is frozen at every temperature. Anharmonicity, the long free paths of sound waves, any electrons' heat and a film's interfaces are left out.", "known_error": "It usually reads low, and it failed its check on films. For about 55 bulk oxide glasses at room temperature, it gave a median 0.8 of the measured value, and 0.65 to 1.1 for eight in ten. About a quarter of those were measured as diffusivities, which we multiplied by our own heat capacities. For 19 oxide and nitride films the median was 0.8 too, but that range was 0.5 to 1.6, and it predicted the changes between one laboratory's films no better than assuming none. In–Zn and In–Ga–Zn oxides read 0.45 to 0.75, and no oxide of Hf or Zr could be checked. Other temperatures are nearly unchecked, and the cold values can be much lower still, as Si₃N₄'s was at 100 K.", "at_300_k_w_per_m_k": 0.767, "along_x_y_and_z_at_300_k_w_per_m_k": [0.776, 0.748, 0.776], "by_temperature_w_per_m_k": {"100 K": 0.392, "150 K": 0.537, "200 K": 0.639, "250 K": 0.712, "300 K": 0.767, "400 K": 0.841, "500 K": 0.886, "600 K": 0.914}}, "dielectric_response": {"method": "Perturbation theory in r²SCAN+rVV10 by our DFT code, on a shifted 2×2×2 mesh, with the ions' part from the harmonic modes at Γ. One soft mode can dominate that part in a cell.", "known_error": "These weren't themselves checked against measurements. In 356 oxide cells both constants were a median 2% above those of a method in VASP, whose static constant erred by about 25% against measured oxides. That one was 1.6 to 1.8 times too high for five of nine films with much La or Zr, and only 0.4 to 0.6 of the four highest measured constants, those of Nb₂O₅, SrTa₂O₆, LaLuO₃ and a bismuth borate.", "electronic_dielectric_constant": 2.51, "static_dielectric_constant": 6.93, "mean_born_charges_e": {"Al": 2.64, "O": -1.73, "Si": 3.02, "Sr": 2.42}}, "run_times": ["r²SCAN+rVV10 relaxation, perturbation theory with a field and Allen–Feldman sums in our DFT code (101 atoms): 517 s on 16 vCPUs (AMD EPYC)."]}